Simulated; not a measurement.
{"formula": "Ag2SnTe3", "space_group": "Cmc2_1", "property": "relaxed structure and formation energy", "method": {"name": "r²SCAN+rVV10", "program": "dft", "known_error": "On compounds with a large volume per atom in our tests, it missed measured formation enthalpies by 0.06 eV per atom and volumes by 1.7% on average. Its competing phases and elements may have used one too. Put on one zero, their energies agreed within 0.13 meV per atom in nine of ten, but about one magnetic run in fifty ended in another state."}, "notes": ["A learned potential took the relaxation's first steps, and DFT finished it. No distortion of lower symmetry was looked for, except any that an order of spins or orbitals brings, so the crystal may be unstable against one.", "The values with spin–orbit coupling rest on a further run, with no atom moved. All the others leave it out.", "The hull is built from a list of measured and predicted phases of these elements, in the same method. Most of those were relaxed by a learned potential and then loosely by DFT, which in a few left the potential's cell as it was.", "In our tests the cohesive energies of 22 transition metals missed by 0.4 eV per atom on average, and a compound carries its elements' errors in proportion.", "A label such as Te1 counts that element's sites, in the structure's order.", "The formation energy is relative to fcc Ag, grey Sn and trigonal Te.", "Its two gaps alone don't show whether spin–orbit coupling has inverted the bands.", "r²SCAN+rVV10 puts Cu's and Ag's filled d levels too high, so such a compound's gap is typically 0.6 to 1.1 eV too narrow, and can close.", "With spin–orbit coupling a gap in r²SCAN+rVV10 is usually too narrow, unless the bands are inverted, so it needn't be nearer the real one than the gap without."], "caution": "Some of these results are doubtful; see the notes after them.", "values": {"formation_energy_eV_per_atom": -0.111, "energy_above_hull_meV_per_atom": 48, "cohesive_energy_eV_per_atom": 3.0, "band_gap_eV": 0.24, "gap_is_direct": true, "least_direct_gap_eV": 0.24, "density_g_per_cm3": 6.02, "volume_Å3_per_atom": 32.97, "magnetic_order": "none", "formation_energy_with_spin_orbit_eV_per_atom": -0.106, "band_gap_with_spin_orbit_eV": 0.07, "least_direct_gap_with_spin_orbit_eV": 0.08, "dimensions_of_bonding": 3, "is_polar": true, "nearest_neighbours_Å": {"Sn–Te": 2.73, "Ag–Te": 2.76}, "neighbours": {"Ag": "4 Te at 2.76 to 2.79 Å [AgTe₄ tetrahedron]", "Sn": "4 Te (2 at 2.73, 1 at 2.82 and 1 at 2.86 Å) [SnTe₄ tetrahedron, angles 107 to 114°]", "Te1": "2 Ag at 2.79 Å and 2 Sn at 2.82 and 2.86 Å", "Te2": "1 Sn at 2.73 Å and 3 Ag (1 at 2.76, 1 at 2.77 and 1 at 2.78 Å)"}, "lowest_mixture_of_other_formulas": [{"formula": "AgSnTe2", "space_group": "R-3m", "share_of_atoms": 0.667, "formation_energy_eV_per_atom": -0.208, "structure_is_by_analogy": true}, {"formula": "Ag2Te", "space_group": "P2_1/c", "share_of_atoms": 0.25, "formation_energy_eV_per_atom": -0.081, "structure_is_from": "the Materials Project"}, {"formula": "Te", "share_of_atoms": 0.083}], "energy_above_that_mixture_meV_per_atom": 48}, "measured": ["Measured on Ag2SnTe3 (phase not stated): band gap 0.08 eV (electrical)."], "structure": {"cell": {"a": 13.549, "b": 7.816, "c": 7.472}, "sites": [["Ag", "8b", 0.1654, 0.1611, 0], ["Sn", "4a", 0, 0.3297, 0.4764], ["Te", "4a", 0, 0.3265, 0.8597], ["Te", "8b", 0.1693, 0.17, 0.369]], "relaxed_in": "r²SCAN+rVV10", "before_relaxation": {"source": "a calculated one from the Open Quantum Materials Database", "space_group": "Cmc2_1", "cell": {"a": 13.753, "b": 7.913, "c": 7.547}, "sites": [["Ag", "8b", 0.1661, 0.1557, 0], ["Sn", "4a", 0, 0.3331, 0.4798], ["Te", "4a", 0, 0.3219, 0.8644], ["Te", "8b", 0.1692, 0.1743, 0.37]]}}, "notes_on_the_results": {"notes": ["With a gap as narrow as this crystal's, r²SCAN+rVV10 can put the wrong valley lowest, as it does in Ge.", "Through its 4 Te, Ag shares corners with 7 Ag (Ag–Te–Ag 107 to 112°) and 5 Sn. Through its 4 Te, Sn shares corners with 10 Ag and 2 Sn (Sn–Te–Sn 107°).", "Another structure of this formula, one built by analogy in space group Cc, lies 9 meV per atom below the crystal. That structure has a formation energy of −0.120 eV per atom and 32.9 Å³ per atom, and is listed with 12 atoms in its primitive cell. On its own mesh of k-points, that structure's gap is 0.2 eV in r²SCAN+rVV10 (a full calculation, which looks between those k-points, may find it up to 1 eV narrower, or closed).", "No moments survive from a start with parallel spins.", "The band gap is direct, at Γ."]}, "run_times": {"relaxation_and_ground_state": ["The learned potential PET-MAD, first guess at the structure, which DFT may not use (12 atoms): 19 s on 4 vCPUs (AMD EPYC).", "r²SCAN+rVV10 single point, 6 runs (12 atoms): from 13 s (36 k-points, light settings) to 43 s (128 k-points) on 4 vCPUs (AMD EPYC), summing to 2.7 min.", "r²SCAN+rVV10 relaxation (12 atoms, 48 k-points, 6 steps): 15 s on 16 vCPUs (AMD EPYC).", "r²SCAN+rVV10 single point with band energies (12 atoms, 72 k-points, bands at 76 k-points): 27 s on 16 vCPUs (AMD EPYC).", "r²SCAN+rVV10 single point with band energies, 2 runs (12 atoms, 72 k-points, bands at 4 k-points): 29 to 36 s each on 4 vCPUs (AMD EPYC).", "r²SCAN+rVV10+SOC single point with band energies, 2 runs (12 atoms, 36 k-points): 33 s (bands at 11 k-points) and 36 s (with a search for the band edges over many further k-points) on 16 vCPUs (AMD EPYC).", "Together these used 46 vCPU-minutes."]}}